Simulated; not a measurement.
{"formula": "C4H9ClO2S", "space_group": "P2_1/c", "property": "orbital make-up of the electronic states", "method": {"name": "r²SCAN+rVV10, with Löwdin's projections of the states", "program": "our DFT code", "known_error": "In our tests on 61 crystals, our DFT code and VASP agreed within 0.05 eV on a centre and 1 point on a share nine times in ten, but another choice of orbitals often changes a share by 10 to 60% of itself, and typically moves a centre by 0.1 eV, or by 0.3 for an early metal's d and 0.7 for a metal's p."}, "notes": ["Our DFT code projects the states on free atoms' orbitals, made orthogonal by Löwdin's method, and our own script averages over energy, so counts and shares are approximate.", "A shell's centre is the mean energy of the middle 80% of its filled states, over all its element's atoms, and its marks are the means around their 10% and 90% points. Its count includes its share of the bonds, so a formally empty shell has one too.", "What a shell has below the lowest energy that is counted, as in the 2s bands of N, O and F, is left out, so its count can be short.", "Energies are from the valence-band top, and states are counted down to −12 eV. A shell may have gaps between its marks, so its centre is a mean and needn't be a level. Weight in a distant band can pull a mark far out, and the centre too.", "The shares of the highest filled and the lowest empty state are means over any states that are degenerate with them. Those within 0.3 eV can differ, since a flatter band nearby can outweigh that state.", "The rest of the states lies in shells that aren't named, such as most elements' outer s, or in no orbital, as between the atoms.", "The remaining notes are on the crystal's structure and ground state.", "In a crystal of molecules, the gap in r²SCAN+rVV10 was typically 35 to 45% narrower than by G₀W₀ in our tests."], "values": {"filled_shells": {"C 2p": {"electrons_per_atom": 2.9, "centre_eV": -5.13, "lower_mark_eV": -7.6, "upper_mark_eV": -3.0}, "H 1s": {"electrons_per_atom": 0.6, "centre_eV": -5.27, "lower_mark_eV": -9.2, "upper_mark_eV": -3.1}, "O 2p": {"electrons_per_atom": 4.6, "centre_eV": -3.79, "lower_mark_eV": -8.0, "upper_mark_eV": -0.9}, "S 3p": {"electrons_per_atom": 3.1, "centre_eV": -4.03, "lower_mark_eV": -7.1, "upper_mark_eV": -1.8}, "Cl 3p": {"electrons_per_atom": 5.7, "centre_eV": -0.34, "lower_mark_eV": -1.3, "upper_mark_eV": -0.1}}, "shares_within_0.3_eV_of_the_valence_band_top_percent": {"Cl 3p": 86, "C 2p": 5, "O 2p": 5, "S 3p": 2, "H 1s": 1, "the rest": 2}, "shares_within_0.3_eV_of_the_conduction_band_bottom_percent": {"C 2p": 44, "O 2p": 24, "S 3p": 11, "H 1s": 8, "the rest": 13}, "shares_of_the_highest_filled_state_percent": {"Cl 3p": 89, "C 2p": 5, "S 3p": 3, "O 2p": 2, "the rest": 2}, "shares_of_the_lowest_empty_state_percent": {"C 2p": 48, "O 2p": 28, "H 1s": 9, "S 3p": 4, "the rest": 10}}, "structure": {"cell": {"a": 6.951, "b": 7.272, "c": 14.291, "beta": 110.34}, "sites": [["C", "4e", 0.2219, 0.2372, 0.2576], ["C", "4e", 0.2126, 0.2189, 0.5611], ["C", "4e", 0.2289, 0.5824, 0.1772], ["C", "4e", 0.2771, 0.0882, 0.0481], ["H", "4e", 0.0568, 0.2393, 0.7255], ["H", "4e", 0.047, 0.2102, 0.5458], ["H", "4e", 0.0627, 0.5657, 0.1464], ["H", "4e", 0.2333, 0.5987, 0.4473], ["H", "4e", 0.2603, 0.0924, 0.256], ["H", "4e", 0.2871, 0.2098, 0.8334], ["H", "4e", 0.2554, 0.1233, 0.5122], ["H", "4e", 0.2785, 0.6387, 0.2526], ["H", "4e", 0.2853, 0.6668, 0.129], ["O", "4e", 0.1887, 0.0324, 0.9553], ["O", "4e", 0.3937, 0.5029, 0.6154], ["S", "4e", 0.3456, 0.1396, 0.6859], ["Cl", "4e", 0.2805, 0.6534, 0.919]], "relaxed_in": "r²SCAN+rVV10", "starting_structure": "a measured one from the Crystallography Open Database"}, "ground_state": {"method": "r²SCAN+rVV10", "program": "our DFT code", "energy_above_hull_meV_per_atom": 104, "magnetic_order": "none"}, "run_times": {"this_property": ["Our DFT code, r²SCAN+rVV10 single point with density of states (68 atoms, 48 k-points, 320-point k-mesh for the density of states): 1.7 min on 16 vCPUs (AMD EPYC)."]}}